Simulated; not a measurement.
{"formula": "CoSO4", "space_group": "Cmcm", "property": "Bader charges", "method": {"name": "r²SCAN+U (U = 2.3 eV on Co), with Bader's analysis of the density", "program": "our DFT code", "known_error": "In our tests on over 100 crystals, our DFT code's and VASP's mean charges of an element differed by 0.01 e in the median, and by about 0.3 e at most, in perchlorates, where our DFT code's match a calculation with all the electrons."}, "notes": ["A Bader charge is not an oxidation state: in a salt it's usually smaller, and in an alloy it also counts how the atoms share the space.", "Our own script averages the atoms' charges, and gives any maximum of the density on a bond between two like atoms of a non-metal or metalloid to those atoms.", "The remaining notes are on the crystal's structure and ground state.", "In our tests on oxides, the gap in r²SCAN with a U missed measured ones by 0.5 eV on average, and was about as often too wide as too narrow.", "r²SCAN+U can choose the wrong magnetic order, or give one to a crystal that really has none."], "values": {"mean_charges_e": {"Co": 1.52, "S": 4.1, "O": -1.4}, "mean_basin_volumes_Å3": {"Co": 9.3, "S": 3.5, "O": 13.6}}, "structure": {"cell": {"a": 5.19, "b": 7.905, "c": 6.536}, "sites": [["Co", "4a", 0, 0, 0], ["S", "4c", 0, 0.3508, 0.25], ["O", "8f", 0, 0.2503, 0.0624], ["O", "8g", 0.2348, 0.4616, 0.25]], "relaxed_in": "r²SCAN+U (U = 2.3 eV on Co)", "starting_structure": "a calculated one from the Materials Project"}, "ground_state": {"method": "r²SCAN+U", "program": "our DFT code", "energy_above_hull_meV_per_atom": 0, "magnetic_order": "antiferromagnetic"}, "run_times": {"this_property": ["Our DFT code, r²SCAN+U single point with Bader charges (24 atoms, 144 k-points, spin-polarised): 29 s on 16 vCPUs (AMD EPYC)."]}}